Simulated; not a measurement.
{"subject": "Diffusion of one Ru adatom on Ru(0001) with Sn in a quarter of its top layer", "series": ["Adatoms on Ru(0001) with Sn in a quarter of its top layer, in which the adatom changes", "Ru adatoms on Ru(0001), with a solute in a quarter of its top layer, in which the solute changes"], "substrate": "The cell has Ru₆₀Sn₄ and one adatom, in 10.76 × 10.76 Å at 60°, and is 21.9 Å high. It was cut from the hcp crystal (a = 2.691 Å in PBEsol, and r²SCAN+rVV10's c/a of 1.577), with close-packed rows along x, and its lowest 32 atoms are held. The added element's arrangement is a chosen model, p(2×2), and wasn't compared with others, such as mixed, clustered or misfitted ones. The clean slab was relaxed in each semilocal method, also from one random shake, which found nothing lower by over 0.02 eV. No other reconstruction was tried, whatever the real face does.", "method": {"PBEsol": "Plane-wave PAW in the DFT code, with a cutoff of 420 eV (the middle of a smooth one), 3 × 3 k-points centred on Γ, Gaussian smearing of 0.15 eV extrapolated to zero, and a dipole correction. Spin is collinear, with a free moment. Each site and saddle is converged to 0.03 eV/Å on DFT's own forces, and each saddle's DFT curvature along its path is negative or nearly zero, unless a doubt says otherwise. Forces had an SCF tolerance of 1e-6 eV an atom, which is looser than the default. Each energy had the default, and the program's search for lower electronic states. In a magnetic slab that search keeps the order of the slab's moments.", "r²SCAN+rVV10": "Converged in the same way at its own lattice constant (+0.2%), with a cutoff of 450 eV. Its points began at PBEsol's, and it had no search of its own for other sites or paths.", "RPBE": "Converged in the same way at its own lattice constant (+1.6%), with a cutoff of 420 eV. Its points began at PBEsol's, and it had no search of its own for other sites or paths.", "search": "The learned potential PET-MAD-S v1.6.0 and then PET-OMAD-S v1.0.0, corrected to this case's 23 PBEsol points, proposed the structures. From 9 unlike places it found 3 sites and traced 1 path between sites, and 1 exchange with one surface atom, of which DFT followed the lowest if it came within about 0.6 eV of the hops. Every energy here is DFT's, but which sites a saddle joins, and the stability of each point in other directions, rest on that corrected potential. An exchange that DFT didn't follow can still end far below the adatom's lowest site.", "left_out": "The energies have no zero-point or thermal part, and no spin–orbit coupling. The cell is neutral, and the surface has no defects but those named."}, "known_errors": ["No measurement on a strained, capped, alloyed or partly covered metal was compared. Against 87 measured barriers on flat faces, mostly of metals, r²SCAN+rVV10's median error is 26% (0.08 eV), more often too high than too low, which misses our mark of 20%. Between cases that share an adatom or a substrate and differ by over 0.1 eV, it has the right order in 169 of 186 pairs, with a mean error of 47% of the mean difference. The measurements have errors too, and those of different laboratories sometimes differ severalfold. On the 67 that all three have, the median errors are 25% in r²SCAN+rVV10, 26% in PBEsol and 19% in RPBE.", "Against 26 measured adsorption energies of metal atoms, nearly all on metals, r²SCAN+rVV10's median error is 26% (0.53 eV; always guessing the measured median gives 15%), and it binds too strongly in 21. That misses our mark of 10%.", "A harder search from other starts, begun on another potential, was made for 24 random cases of this sort. It changed none of 31 barriers by over 0.03 eV, and 2 more had a value in only one of the searches. Rearranged structures are only met by chance, and it met one over 0.1 eV below the usual search's lowest in 1 of those cases. In one its lowest site was 1.6 eV (20%) higher.", "In 15 random cases on flat metals, two more layers with a finer k-mesh and more vacuum changed barriers by a mean of 0.01 eV (2% of their mean size) and at most 0.03 eV, and adsorption energies by a mean of 0.04 eV (1% or less of their mean size) and at most 0.14 eV. In 1 case the larger cell gave no barrier. In one more the two cells' lowest sites were unlike structures, 2.8 eV apart.", "In 11 random cases on flat metals, a wider cell changed barriers by a mean of 0.01 eV (3% of their mean size) and at most 0.07 eV, and adsorption energies by a mean of 0.04 eV (1% of their mean size) and at most 0.11 eV. In one more the two cells' lowest sites were unlike structures, 1.1 eV apart."], "meanings": "An adsorption energy is from the clean slab and the free atom, and is negative where the atom binds. A barrier for hopping is the highest saddle on the lowest route that was found from the adatom's lowest site to a copy of it, less that site's energy. A structure counts as rearranged, and not as a site, if an atom of the slab has left its place, or if the adatom lies over 2 Å below where it would touch the slab from above (by covalent radii).", "doubts": ["Some of these results are doubtful; see the notes after them."], "energies_eV": {"barrier for hopping, in the easiest direction": {"PBEsol": 0.967, "r²SCAN+rVV10": 0.852, "RPBE": 0.85}, "adsorption energy": {"PBEsol": -5.775, "r²SCAN+rVV10": -4.625, "RPBE": -4.338}}, "agreement_between_methods": ["The barrier for hopping spans 0.117 eV among these 3 methods, or 13% of their mean size.", "The adsorption energy spans 1.437 eV among these 3 methods, or 29% of their mean size.", "They agree on the sign of each energy that more than one of them gives."], "rates_per_second": {"about": "At 25, 100, 250 and 400 °C, for crossing one copy of that saddle from the site that its barrier counts from, by transition-state theory with no tunnelling or recrossing. Every method takes PBEsol's prefactors, which treat the adatom alone, on a held slab, as a quantum harmonic oscillator. The prefactors haven't been checked against measurements, and an error of 0.1 eV in a barrier changes a rate 49-fold at 25 °C and 5.6-fold at 400 °C.", "hopping, in the easiest direction": {"prefactor": "2.6e12, 2.6e12, 2.6e12, 2.6e12 (from vibrations of 3.4, 3.4 and 6.3 THz at the site, and 4.1 and 6.7 THz across the saddle)", "PBEsol": "1.2e-4, 2.2e-1, 1.2e3, 1.5e5", "r²SCAN+rVV10": "1.0e-2, 8.0e0, 1.6e4, 1.1e6", "RPBE": "1.1e-2, 8.5e0, 1.7e4, 1.1e6", "fastest_over_slowest": "95, 38, 13, 7.5"}}, "routes_in_PBEsol": {"barrier for hopping, in the easiest direction": "Routes of this height span the whole plane. On the corrected potential one of them has 2 moves, of 2.8 and 2.8 Å, and advances by (2.7, -4.7) Å."}, "sites_and_saddles_in_PBEsol": {"lowest site": {"place": "an hcp hollow (above an atom of the second layer)", "nearest_neighbours_A": "3 Ru at 2.35", "height_over_the_clean_slab's_outermost_atom_A": 1.14, "most_displaced_atom_of_the_slab": "Ru, by 0.17 Å", "adatom's_Bader_charge_e": -0.11, "adatom's_Hirshfeld_moment_muB": 0.0, "change_in_the_work_function_eV": -0.33, "atoms_around_the_adatom_A": "Ru 0.00 0.00 0.00; Ru 1.47 -0.85 -1.62; Ru -1.48 -0.85 -1.62; Ru 0.00 1.70 -1.62; Sn 2.73 1.58 -1.07; Sn 0.00 -3.15 -1.07; Sn -2.73 1.58 -1.07; Ru 0.00 0.00 -3.74"}, "saddle of the hop": {"energy_over_the_lowest_site_eV": 0.967, "place": "0.5 Å from a bridge", "nearest_neighbours_A": "1 Ru at 2.21, 1 Sn at 2.54", "height_over_the_clean_slab's_outermost_atom_A": 1.39, "most_displaced_atom_of_the_slab": "Sn, by 0.30 Å", "adatom's_Bader_charge_e": -0.13, "adatom's_Hirshfeld_moment_muB": 0.0, "change_in_the_work_function_eV": -0.3, "adatom's_rough_share_of_the_motion_along_the_path": 0.95, "atoms_around_the_adatom_A": "Ru 0.00 0.00 0.00; Ru -0.38 -0.81 -2.02; Sn 1.19 1.79 -1.37; Ru -1.57 1.50 -1.86; Ru 2.27 -0.73 -1.92; Sn -1.63 -3.06 -1.29; Ru -3.08 -0.78 -1.96; Ru 1.06 -3.17 -1.91; Ru 1.00 0.03 -4.03"}, "other site 1": {"energy_over_the_lowest_site_eV": 0.376, "place": "a bridge", "nearest_neighbours_A": "1 Ru at 2.34, 1 Ru at 2.35, 1 Sn at 2.67", "height_over_the_clean_slab's_outermost_atom_A": 1.33, "most_displaced_atom_of_the_slab": "Ru, by 0.19 Å", "adatom's_Bader_charge_e": -0.14, "adatom's_Hirshfeld_moment_muB": 0.38, "cell's_moment_muB": 0.48, "change_in_the_work_function_eV": -0.32, "atoms_around_the_adatom_A": "Ru 0.00 0.00 0.00; Ru 0.74 1.29 -1.81; Ru -0.75 -1.28 -1.82; Sn 2.07 -1.20 -1.17; Ru -1.92 1.10 -1.88; Sn -0.71 3.53 -1.29; Sn -3.42 -1.16 -1.29; Ru 0.76 -0.44 -3.94; Ru 3.47 1.09 -1.92; Ru 0.79 -3.56 -1.92"}}, "clean_surface": {"work_function_eV": {"PBEsol": 4.64, "r²SCAN+rVV10": 4.7, "RPBE": 4.37}, "top_layer's_d_band_centre_from_the_Fermi_level_eV": {"PBEsol": {"Ru": -1.47}}, "largest_Hirshfeld_moment_of_an_atom_muB": {"PBEsol": 0.0, "r²SCAN+rVV10": 0.63, "RPBE": 0.0}}, "free_atom": {"moment_muB": {"PBEsol": 4.0, "r²SCAN+rVV10": 4.0, "RPBE": 4.0}}, "notes_on_the_results": {"doubts": ["The methods give the adatom unlike spins at its lowest site, with 0.0 μB in PBEsol, 1.7 μB in r²SCAN+rVV10 and 0.0 μB in RPBE.", "The clean slab is magnetic in r²SCAN+rVV10 (up to 0.63 μB on an atom), but not in PBEsol and RPBE. That magnetism may be an error of the functional, which its values then carry."]}, "run_times": ["r²SCAN+rVV10 relaxation of a bulk metal in the DFT code (2 atoms): 12 s on 8 vCPUs (AMD EPYC).", "r²SCAN+rVV10 relaxation of a clean slab (64 atoms): 937 s on 16 vCPUs (AMD EPYC).", "PBEsol relaxation of a bulk metal in the DFT code (2 atoms): 8 s on 8 vCPUs (AMD EPYC).", "PBEsol relaxation of a clean slab, 2 runs (64 atoms): 33 to 207 s each on 16 vCPUs (AMD EPYC).", "search for sites and paths on the learned potential PET-MAD-S v1.6.0 (65 atoms): 189 s on 8 vCPUs (AMD EPYC).", "PBEsol single points that steer the search in the DFT code, 8 runs (65 atoms): 74 to 200 s each on 16 vCPUs (AMD EPYC).", "search for sites and paths on the learned potential PET-OMAD-S v1.0.0, corrected to the DFT points so far, 3 runs (65 atoms): 114 to 197 s each on 8 vCPUs (AMD EPYC, Intel Xeon).", "PBEsol points that settle a minimum, and its search for lower states, in the DFT code, 2 runs (65 atoms): 227 to 310 s each on 16 vCPUs (AMD EPYC).", "PBEsol points that settle a saddle, and its search for lower states, in the DFT code (65 atoms): 349 s on 16 vCPUs (AMD EPYC).", "PBEsol single point of a clean slab, with the search for lower states, in the DFT code (64 atoms): 202 s on 16 vCPUs (AMD EPYC).", "PBEsol states of a free atom in the DFT code (1 atoms): 14 s on 8 vCPUs (AMD EPYC).", "PBEsol single points for the adatom's vibrations in the DFT code, 2 runs (65 atoms): 102 to 108 s each on 16 vCPUs (AMD EPYC).", "r²SCAN+rVV10 single point of a clean slab, with the search for lower states, in the DFT code (64 atoms): 313 s on 16 vCPUs (AMD EPYC).", "r²SCAN+rVV10 states of a free atom in the DFT code (1 atoms): 40 s on 8 vCPUs (AMD EPYC).", "r²SCAN+rVV10 points that settle a minimum, and its search for lower states, in the DFT code (65 atoms): 733 s on 16 vCPUs (AMD EPYC).", "r²SCAN+rVV10 points that settle a saddle, and its search for lower states, in the DFT code (65 atoms): 566 s on 16 vCPUs (AMD EPYC).", "RPBE relaxation of a bulk metal in the DFT code (2 atoms): 8 s on 8 vCPUs (AMD EPYC).", "RPBE relaxation of a clean slab, 2 runs (64 atoms): 60 to 237 s each on 16 vCPUs (AMD EPYC).", "RPBE single point of a clean slab, with the search for lower states, in the DFT code (64 atoms): 210 s on 16 vCPUs (AMD EPYC).", "RPBE states of a free atom in the DFT code (1 atoms): 16 s on 8 vCPUs (AMD EPYC).", "RPBE points that settle a minimum, and its search for lower states, in the DFT code (65 atoms): 220 s on 16 vCPUs (AMD EPYC).", "RPBE points that settle a saddle, and its search for lower states, in the DFT code (65 atoms): 391 s on 16 vCPUs (AMD EPYC)."]}